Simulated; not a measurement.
{"formula": "Ce5Ta2O12", "space_group": "C2/m", "property": "altermagnetism and spin splitting", "method": {"name": "r²SCAN+U (U = 1 eV on Ce)", "program": "dft", "known_error": "Its classing of a given order agreed with a second analysis for all 137 antiferromagnets in our tests, so it is as sure as the calculated order and structure."}, "notes": ["These values belong to the calculated collinear order, which may well not be the real one, and another order would have others.", "The values leave out spin–orbit coupling.", "The remaining notes are on the crystal's structure and ground state.", "In our tests on UO₂, CeO₂ and CeF₃, the gap in r²SCAN+U was about 1 to 3 eV too narrow (against the measured gaps in Chen and Kaltsoyannis, J. Phys. Chem. C 126, 11426, 2022; Lukens et al., Chemical Science, 2023; and Itoh et al., Journal of Luminescence, 2009).", "r²SCAN+U can choose the wrong magnetic order, or give one to a crystal that really has none."], "values": {"is_altermagnet": false, "largest_spin_moment_within_a_sphere_μB": 0.98}, "structure": {"cell": {"a": 12.879, "b": 6.076, "c": 7.749, "beta": 107.39}, "sites": [["Ce", "2a", 0, 0, 0], ["Ce", "4i", 0.3074, 0, 0.1399], ["Ce", "4i", 0.3088, 0, 0.6708], ["Ta", "4h", 0, 0.2347, 0.5], ["O", "4i", -0.0007, 0, 0.3136], ["O", "4i", 0.4991, 0, 0.675], ["O", "8j", 0.1554, 0.2504, 0.0775], ["O", "8j", 0.1587, 0.2617, 0.5789]], "relaxed_in": "r²SCAN+U (U = 1 eV on Ce)", "starting_structure": "a calculated one from the Alexandria database"}, "ground_state": {"method": "r²SCAN+U", "program": "dft", "energy_above_hull_meV_per_atom": 44, "magnetic_order": "antiferromagnetic"}, "notes_on_the_results": {"notes": ["In the calculated order, spins are opposed in all of the Ce2–Ce3 pairs at 3.64 Å and in half of the Ce2–Ce2 pairs at 3.77 Å. An element's sites are numbered as they come in the structure. The real crystal's pattern can be another.", "It isn't an altermagnet, since a translation takes one spin's atoms to the other's, which makes the two spins' bands the same at every k-point. None of the orders that were searched is one."]}}